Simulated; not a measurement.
{"formula": "BaTa2O6", "space_group": "Pbam", "property": "vacancy", "of": {"defect": "Ba vacancy", "charge": 0}, "method": {"name": "r²SCAN supercell, relaxed in a fixed cell", "program": "dft", "known_error": "In 25 pure metals the vacancy's energy was 0.3 eV from the measured one on average and up to 1.1 eV off, and five vacancies other than O's in compounds with a gap were 0.2 to 1.1 eV too low; no alloy or metallic compound was checked, and of magnetic compounds only two oxides, whose O vacancies were 0.3 and 0.9 eV too high."}, "notes": ["It is in a supercell of 108 atoms that repeats every 12.1 Å.", "In the compound the chemical potential of Ba is at most its element's, and wherever it is lower, the vacancy costs less by as much.", "Only the neutral defect was calculated, though in a crystal with a gap a charged one may cost less.", "The values leave out spin–orbit coupling.", "The remaining notes are on the crystal's structure and ground state.", "In a wide-gap oxide of Ti, V, Nb, Ta, Mo or W, the gap in r²SCAN is typically 0 to 15% below the measured edge of absorption, by our tests."], "caution": "Some of these results are doubtful; see the notes after them.", "values": {"formation_energy_with_its_atom_put_in_its_element_eV": 10.52, "the_same_with_no_atom_moved_eV": 11.34, "element_as": "bcc Ba (space group Im-3m)", "change_of_net_moment_muB": null}, "structure": {"cell": {"a": 6.097, "b": 10.448, "c": 3.916}, "sites": [["Ba", "2a", 0, 0, 0], ["Ta", "4h", 0.0514, 0.3502, 0.5], ["O", "4g", 0.0862, 0.3473, 0], ["O", "4h", 0.1185, 0.8027, 0.5], ["O", "4h", 0.1959, 0.5359, 0.5]], "relaxed_in": "r²SCAN", "starting_structure": "a guess, made by putting other elements into another crystal's structure, and relaxing or resizing it with learned potentials"}, "ground_state": {"method": "r²SCAN", "program": "dft", "energy_above_hull_meV_per_atom": 0, "magnetic_order": "none"}, "notes_on_the_results": {"notes": ["Relaxing moves the nearest atoms: 10 O by 0.04 to 0.14 Å outwards.", "It has a moment of 1.70 μB. This cell's electrons don't divide between the spins in whole numbers, as a lone defect's would, so its moment is unsure. The crystal's gap in r²SCAN is 3.47 eV, and the vacancy leaves 2.0 holes in the valence band or near it. Electrons or holes crowd the band of so small a cell, and an estimate of that, 0.13 eV, has been taken off the energy. Even so, the vacancy's energy can lie 0.5 eV from a lone one's.", "Many real oxides, nitrides and halides trap a hole on one or two anions beside a cation's vacancy, and a functional without exact exchange tends to spread it. So such a vacancy's empty levels may lie much deeper in the gap, and nothing here shows that it is a shallow acceptor.", "A learned potential (PET-OMat) gave DFT its first guess, and found no other low minimum by pushing the atoms around this vacancy. Four further starting structures for DFT had a new bond between two of the vacancy's anions. Those gave no clearly lower form. Also relaxed: the same site from a starting structure with bonded anions, 0.36 eV higher (its largest move is O's 1.03 Å and its shortest new contact is O–O at 1.48 Å); the same site from a starting structure with bonded anions, 0.58 eV higher (its largest move is O's 0.88 Å and its shortest new contact is O–O at 1.49 Å); the same site from a starting structure with bonded anions, 0.67 eV higher (its largest move is O's 1.18 Å and its shortest new contact is O–O at 1.45 Å); the same site from a starting structure with bonded anions, 1.02 eV higher."]}, "run_times": {"this_property": ["The learned potential PET-OMat, relaxations of a supercell with a vacancy (107 atoms, 1 defect position): 2.4 min on 16 vCPUs (AMD EPYC).", "r²SCAN relaxation in a fixed cell, 7 runs (4 k-points): from 30 s (107 atoms, 4 steps) to 84 s (107 atoms, 12 steps) on 16 vCPUs (AMD EPYC), summing to 7.1 min.", "r²SCAN single point, 12 runs (107 atoms, spin-polarised): from 34 s (4 k-points) to 2.4 min (16 k-points) on 16 vCPUs (AMD EPYC), summing to 11 min.", "r²SCAN single point, 2 runs (18 atoms): 8 s (24 k-points) and 14 s (96 k-points) on 4 vCPUs (AMD EPYC).", "Together these used 5.5 vCPU-hours.", "Its runs, timed or not, include those on the perfect crystal, but not any shared ones behind its element's energy."]}}